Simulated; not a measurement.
{"formula": "Cu2AlBS4", "space_group": "I-4", "property": "point defect", "of": {"defect": "interstitial H"}, "method": {"name": "HSE06 supercell at one k-point, with the atoms held where r²SCAN left them after a search in PBEsol, and corrected for its size", "program": "VASP 6.6.1, with our DFT code for the band gap and the permittivities, and pydefect 0.10.1 for the correction", "known_error": "Hydrogen's levels were 0.09 eV from measured ones on average in eight semiconductors, though in wide gaps it came out deep where a shallow state is also seen."}, "notes": ["Charges from +1 to −1 were calculated, in a supercell of 48 atoms whose images lie 9.5 Å apart. There, at one mean-value k-point, away from Γ, VASP relaxed eleven defect structures with PBEsol, and then, with r²SCAN, the best at each charge that the defect held. A relaxation stops, often at its first step in the second functional, once it is predicted to gain under 4 meV more in the first or 8 meV in the second, and that gain is counted. One that runs out of steps may have up to 50 meV left. The size correction (after Kumagai and Oba) uses a static permittivity of 8.5.", "Only its likeliest places were calculated, so a lower one may have been missed. Only the nearest neighbours are listed, so longer bonds may be left out.", "The remaining notes are on the crystal's structure and ground state.", "r²SCAN puts Cu's and Ag's filled d levels too high, so such a compound's gap is typically 0.6 to 1.1 eV too narrow, and can close."], "caution": "Some of these results are doubtful; see the notes after them.", "structure": {"cell": {"a": 5.122, "c": 9.85}, "sites": [["Cu", "2a", 0, 0, 0], ["Cu", "2c", 0, 0.5, 0.25], ["Al", "2b", 0, 0, 0.5], ["B", "2d", 0, 0.5, 0.75], ["S", "8g", 0.2192, 0.2794, 0.6362]], "relaxed_in": "r²SCAN", "starting_structure": "a calculated one, made by putting other elements into a structure from the Materials Project or the Crystallography Open Database and relaxing it with the learned potential PET-OMat"}, "values": {"host_band_gap_eV": 3.0, "stable_charges": [1, -1], "transition_levels": [{"charges": "+1/-1", "above_valence_band_eV": 1.17, "below_conduction_band_eV": 1.84}]}, "ground_state": {"method": "r²SCAN", "program": "our DFT code", "energy_above_hull_meV_per_atom": 12, "magnetic_order": "none"}, "notes_on_the_results": {"notes": ["VASP then ran HSE06 on four of the defect's structures and on the perfect cell, with the atoms held. Those are the states that were stable in r²SCAN or might become so, and the hybrid hasn't tested any other charge. The valence-band top is the perfect cell's highest level, moved by r²SCAN's step from its k-point to the true top, and the gap of 3.0 eV is HSE06's by our DFT code.", "As the Fermi level rises through the gap, the defect's charge goes from +1 to −1. (+1/−1) lies 1.17 eV above the valence-band top and 1.84 eV below the conduction-band bottom. It takes more than one electron at once (negative U), and there the charge 0 lies 0.29 eV higher.", "Counting from the valence-band top, the study from r²SCAN's energies, in the same gap, has (+1/−1) at 1.19 eV.", "At a charge of +1, it has 1 S at 1.37 Å. At a charge of −1, it has 1 B at 1.20 Å, and one B atom has moved 1.0 Å towards it.", "HSE06 often makes so wide a gap too narrow, by a few tenths of an eV or, in the widest, by over 2 eV, so levels may lie further from one edge or both than is given, and one just inside the true gap may be missed."]}, "run_times": {"this_property": ["Our DFT code, r²SCAN single point (8 atoms, 75 k-points): 6 s on 4 vCPUs (AMD EPYC).", "Our DFT code, HSE06 single point with band energies (8 atoms, 75 k-points, bands at 4 k-points): 32 s on 16 vCPUs (AMD EPYC).", "Our DFT code, r²SCAN single point with band energies (8 atoms, 128 k-points, bands at 4 k-points): 6 s on 4 vCPUs (AMD EPYC).", "Our DFT code, r²SCAN DFPT Γ-point phonons, permittivity and Born charges with their ground state (8 atoms, 128 k-points, further k-points of its own for the field's response): 17 s on 16 vCPUs (AMD EPYC).", "pydefect, finite-size charge corrections, 20 runs: 2 to 3 s each on 4 vCPUs (AMD EPYC), summing to 51 s.", "Its runs, timed or not, include those on the perfect crystal, and the semilocal search for the defect's structures."]}}